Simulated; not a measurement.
{"formula": "Sr4SeS3", "space_group": "C2/m", "property": "point defect", "of": {"defect": "Li on Sr's site", "site": ["Sr", "4i", 0.3714, 0, 0.129]}, "method": {"name": "DD-RSH-CAM supercell at one k-point, with the atoms held where r²SCAN+rVV10 left them after a search in PBEsol, and corrected for its size", "program": "VASP 6.6.1, with our DFT code for the band gap and the permittivities, and pydefect 0.10.1 for the correction", "known_error": "Four deep acceptors' levels were 0.4 to 1.2 eV deeper than measured."}, "notes": ["VASP then ran DD-RSH-CAM on four of the defect's structures and on the perfect cell, with the atoms held. Those are the states that were stable in r²SCAN or might become so, and the hybrid hasn't tested any other charge. The valence-band top is the perfect cell's highest level, moved by r²SCAN's step from its k-point to the true top, and the gap of 4.0 eV is DD-RSH-CAM's by our DFT code. DD-RSH-CAM's share of exact exchange falls from 100% at short range to 23% at long range, which is the inverse of the crystal's electronic permittivity, and is half way between at 0.4 Å.", "This Li has no valence electron left to give once the defect's charge is −1, so at +1 the further holes are on the host's atoms. Only the nearest neighbours are listed, so longer bonds may be left out.", "The remaining notes are on the crystal's structure and ground state.", "The gap in r²SCAN+rVV10 is typically 20 to 30% too narrow, by our tests."], "caution": "Some of these results are doubtful; see the notes after them.", "structure": {"cell": {"a": 14.241, "b": 4.293, "c": 7.44, "beta": 100.04}, "sites": [["Sr", "4i", 0.1255, 0, 0.3804], ["Sr", "4i", 0.3714, 0, 0.129], ["Se", "2a", 0, 0, 0], ["S", "2d", 0, 0.5, 0.5], ["S", "4i", 0.2514, 0, 0.7491]], "relaxed_in": "r²SCAN+rVV10", "starting_structure": "a calculated one from the Materials Project"}, "values": {"host_band_gap_eV": 4.04, "stable_charges": [2, 1, -1], "further_charges_may_be_stable": true, "transition_levels": [{"charges": "+2/+1", "above_valence_band_eV": 0.64, "below_conduction_band_eV": 3.41}, {"charges": "+1/-1", "above_valence_band_eV": 0.78, "below_conduction_band_eV": 3.27}]}, "ground_state": {"method": "r²SCAN+rVV10", "program": "our DFT code", "energy_above_hull_meV_per_atom": 5, "magnetic_order": "none"}, "notes_on_the_results": {"notes": ["Charges from +3 to −1 were calculated, in a supercell of 48 atoms whose images lie 11.4 Å apart. There, at one mean-value k-point, away from Γ, VASP relaxed 17 defect structures with PBEsol, and then, with r²SCAN+rVV10, the best at each charge that the defect held. A relaxation stops, often at its first step in the second functional, once it is predicted to gain under 4 meV more in the first or 8 meV in the second, and that gain is counted. One that runs out of steps may have up to 50 meV left. The size correction (after Kumagai and Oba) uses a static permittivity of 10.3. Of two sites it is on the one that is lowest at a charge of −1, by 0.03 eV in PBEsol. Its other charges were started only there, and on another site its levels may differ.", "As the Fermi level rises through the gap, the defect's charge goes from +2 to +1, then −1. (+2/+1) lies 0.64 eV above the valence-band top and 3.41 eV below the conduction-band bottom. (+1/−1) lies 0.78 eV above the valence-band top and 3.27 eV below the conduction-band bottom. It takes more than one electron at once (negative U), and there the charge 0 lies 0.16 eV higher.", "Counting from the valence-band top, the study from r²SCAN+rVV10's energies, in HSE06's gap of 3.3 eV, has (0/−1) at 0.61 eV. That puts (0/−1) 2.66 eV below HSE06's conduction-band bottom. That study's energy at a charge of 0 isn't plain r²SCAN's, whose self-interaction tends to spread a carrier. The trapped hole's energy is taken from its orbital, as calculated in the same structure without that carrier.", "At a charge of −1, it has 1 S at 2.67 Å and 2 Se at 2.68 to 2.75 Å, where Sr had 4 S at 3.01 to 3.04 Å and 2 Se at 3.08 Å (of which 3 S are now 3.44 to 3.57 Å away), and lies 0.6 Å off the site. At a charge of +1, it has 4 S at 2.58 to 3.24 Å and 2 Se at 2.64 to 2.67 Å, where Sr had 4 S at 3.01 to 3.04 Å and 2 Se at 3.08 Å, and lies 0.6 Å off the site, and 2 S atoms have moved 1.1 to 1.2 Å towards the defect's site, and two S have formed a bond of 2.14 Å. At a charge of +2, with one unpaired electron and 83% of the atoms' spin on two S, it has 2 S at 2.44 to 2.53 Å and 2 Se at 2.58 to 2.61 Å, where Sr had 4 S at 3.01 to 3.04 Å and 2 Se at 3.08 Å (of which 2 S are now 3.60 to 3.85 Å away), and lies 1.0 Å off the site, and one S atom has moved 2.4 Å towards the defect's site, and two S have formed a bond of 2.07 Å.", "With self-interaction taken out, the study in r²SCAN traps a hole 0.61 eV from the valence-band top, at a charge of 0. Methods can differ by half an eV or more on such a carrier, even on one structure.", "No starting structure put a second hole into the first one's distortion, so a state with two may lie lower than any here, which would deepen its level or add one."]}, "run_times": {"this_property": ["Our DFT code, r²SCAN DFPT permittivity and Born charges with their ground state (8 atoms, 48 k-points, further k-points of its own for the field's response): 79 s on 4 vCPUs (Intel Xeon Platinum 8488C).", "Our DFT code, RPA@r²SCAN dielectric matrix at one q-point with its ground state (8 atoms, 4 k-points, 934 empty bands, 150 eV screening cutoff): 30 s on 16 vCPUs (Intel Xeon).", "Our DFT code, DD-RSH-CAM single point (8 atoms, 48 k-points): 28 s on 16 vCPUs (AMD EPYC).", "Our DFT code, r²SCAN single point, 2 runs (8 atoms): 8 s (48 k-points) and 12 s (200 k-points) on 4 vCPUs (AMD EPYC).", "Our DFT code, r²SCAN single point with band energies, 3 runs (8 atoms, 48 k-points): from 8 s (bands at 15 k-points) to 19 s (bands at 97 k-points) on 4 vCPUs (AMD EPYC), summing to 37 s.", "Our DFT code, HSE06 single point (8 atoms, 48 k-points): 23 s on 16 vCPUs (AMD EPYC).", "Our DFT code, r²SCAN single point with band energies (8 atoms, 80 k-points, bands at 4 k-points): 8 s on 4 vCPUs (AMD EPYC 9R45).", "Our DFT code, r²SCAN DFPT Γ-point phonons, permittivity and Born charges with their ground state (8 atoms, 48 k-points, further k-points of its own for the field's response): 2.2 min on 4 vCPUs (Intel Xeon Platinum 8488C).", "pydefect, finite-size charge corrections, 32 runs: 1 to 3 s each on 4 vCPUs, summing to 61 s.", "Its runs, timed or not, include those on the perfect crystal, and the semilocal search for the defect's structures."]}}